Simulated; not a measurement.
{"formula": "Nb5Si3B", "space_group": "P6_3/mcm", "property": "electric field gradients and quadrupole couplings", "method": {"name": "r²SCAN", "program": "dft", "known_error": "In our tests on 74 crystals, 83 quadrupole couplings of various elements lay typically 10% from the measured ones, and within 25% four times in five, though small ones can be far off."}, "notes": ["The gradients are for atoms at rest. Vzz is the tensor's principal value of largest size. A coupling is the size of eQVzz/h, for the isotope's tabulated quadrupole moment Q (Stone, IAEA, INDC(NDS)-0833, 2021). A site's number counts its element's sites in the structure's order."], "caution": "Some of these results are doubtful; see the notes after them.", "values": {"sites": {"Nb1": {"Vzz_1e21_V_per_m2": -3.5, "asymmetry": 0.0, "isotope": "93Nb", "quadrupole_coupling_size_MHz": 27.1, "highest_NQR_line_MHz": 4.51}, "Nb2": {"Vzz_1e21_V_per_m2": -4.42, "asymmetry": 0.6, "isotope": "93Nb", "quadrupole_coupling_size_MHz": 34.2, "highest_NQR_line_MHz": 5.54}, "Si": {"Vzz_1e21_V_per_m2": 3.68, "asymmetry": 0.82}, "B": {"Vzz_1e21_V_per_m2": 0.63, "asymmetry": 0.0, "Vzz_axis": "along c", "isotope": "11B", "quadrupole_coupling_size_MHz": 0.62, "highest_NQR_line_MHz": 0.31}}}, "structure": {"cell": {"a": 7.639, "c": 5.262}, "sites": [["Nb", "4d", "1/3", "2/3", 0], ["Nb", "6g", 0.2473, 0, 0.25], ["Si", "6g", 0.5978, 0, 0.25], ["B", "2b", 0, 0, 0]], "relaxed_in": "r²SCAN", "starting_structure": "a calculated one from the Materials Project"}, "ground_state": {"method": "r²SCAN", "program": "dft", "energy_above_hull_meV_per_atom": 0, "magnetic_order": "none"}, "notes_on_the_results": {"notes": ["By Löwdin's projections, B's p orbital along the axis of Vzz holds 0.76 electrons, and the two across it 0.88 each on average. These counts move charge from anions to cations, so they compare only between sites with like neighbours, and to about 0.03 electron. In our tests an imbalance of under 0.2 electron followed the gradient poorly.", "At Nb1, Nb2 and Si, a coarser mesh of k-points may change the gradient by up to a quarter, or by 0.04 × 10²¹ V/m² where it is small.", "Where the asymmetry is near 1, Vzz's sign and axis say little."]}, "run_times": {"this_property": ["r²SCAN single point with electric field gradients, 2 runs (18 atoms): 9 s (490 k-points) and 11 s (972 k-points) on 16 vCPUs.", "r²SCAN single point (18 atoms, 490 k-points): 12 s on 16 vCPUs (AMD EPYC).", "Together these used 8.5 vCPU-minutes."]}}